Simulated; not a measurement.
{"formula": "Ag5PS4Br2", "space_group": "Amm2", "property": "electric field gradients and quadrupole couplings", "method": {"name": "r²SCAN", "program": "dft", "known_error": "In our tests on 74 crystals, 83 quadrupole couplings of various elements lay typically 10% from the measured ones, and within 25% four times in five, though small ones can be far off."}, "notes": ["The gradients are for atoms at rest. Vzz is the tensor's principal value of largest size. A coupling is the size of eQVzz/h, for the isotope's tabulated quadrupole moment Q (Stone, IAEA, INDC(NDS)-0833, 2021). A site's number counts its element's sites in the structure's order.", "The remaining notes are on the crystal's structure and ground state.", "r²SCAN puts Cu's and Ag's filled d levels too high, so such a compound's gap is typically 0.6 to 1.1 eV too narrow, and can close."], "caution": "Some of these results are doubtful; see the notes after them.", "structure": {"cell": {"a": 7.507, "b": 11.288, "c": 6.387}, "sites": [["Ag", "2a", 0, 0, 0], ["Ag", "8f", 0.2892, 0.1922, 0.4365], ["P", "2b", 0.5, 0, 0.0388], ["S", "4c", 0.2761, 0, 0.2288], ["S", "4e", 0.5, 0.1447, 0.8403], ["Br", "4d", 0, 0.1693, 0.6883]], "relaxed_in": "r²SCAN", "starting_structure": "a calculated one, made by putting other elements into a structure from the Materials Project or the Crystallography Open Database and relaxing it with the learned potential PET-OMat"}, "values": {"sites": {"Ag1": {"Vzz_1e21_V_per_m2": 3.71, "asymmetry": 0.58}, "Ag2": {"Vzz_1e21_V_per_m2": 7.34, "asymmetry": 0.83}, "P": {"Vzz_1e21_V_per_m2": -0.33, "asymmetry": 0.8}, "S1": {"Vzz_1e21_V_per_m2": 16.7, "asymmetry": 0.04, "isotope": "33S", "quadrupole_coupling_size_MHz": 28.0, "highest_NQR_line_MHz": 14.0}, "S2": {"Vzz_1e21_V_per_m2": 18.9, "asymmetry": 0.13, "isotope": "33S", "quadrupole_coupling_size_MHz": 31.7, "highest_NQR_line_MHz": 15.9}, "Br": {"Vzz_1e21_V_per_m2": -15.5, "asymmetry": 0.38, "Vzz_axis": "at 81° to its shortest bond (to Ag)", "isotope": "79Br", "quadrupole_coupling_size_MHz": 116, "highest_NQR_line_MHz": 59.3}}}, "ground_state": {"method": "r²SCAN", "program": "dft", "energy_above_hull_meV_per_atom": 0, "magnetic_order": "none"}, "notes_on_the_results": {"notes": ["By Löwdin's projections, Br's p orbital along the axis of Vzz holds 1.93 electrons, and the two across it 1.83 each on average. These counts move charge from anions to cations, so they compare only between sites with like neighbours, and to about 0.03 electron. In our tests an imbalance of under 0.2 electron followed the gradient poorly.", "Where the asymmetry is near 1, Vzz's sign and axis say little."]}, "run_times": {"this_property": ["r²SCAN single point with electric field gradients (12 atoms, 144 k-points): 48 s on 4 vCPUs (Intel Xeon).", "r²SCAN single point (12 atoms, 144 k-points): 56 s on 4 vCPUs (Intel Xeon).", "Together these used 6.9 vCPU-minutes."]}}